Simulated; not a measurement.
{"formula": "CaBiO2(NO3)", "space_group": "Imm2", "property": "orbital make-up of the electronic states", "method": {"name": "r²SCAN+rVV10, with Löwdin's projections of the states", "program": "our DFT code", "known_error": "In our tests on 61 crystals, our DFT code and VASP agreed within 0.05 eV on a centre and 1 point on a share nine times in ten, but another choice of orbitals often changes a share by 10 to 60% of itself, and typically moves a centre by 0.1 eV, or by 0.3 for an early metal's d and 0.7 for a metal's p."}, "notes": ["Our DFT code projects the states on free atoms' orbitals, made orthogonal by Löwdin's method, and our own script averages over energy, so counts and shares are approximate.", "A shell's centre is the mean energy of the middle 80% of its filled states, over all its element's atoms, and its marks are the means around their 10% and 90% points. Its count includes its share of the bonds, so a formally empty shell has one too.", "What a shell has below the lowest energy that is counted, as in the 2s bands of N, O and F, is left out, so its count can be short.", "Energies are from the valence-band top, and states are counted down to −12 eV, or −17 for Bi 6s. A shell may have gaps between its marks, so its centre is a mean and needn't be a level. Weight in a distant band can pull a mark far out, and the centre too.", "The shares of the highest filled and the lowest empty state are means over any states that are degenerate with them. Those within 0.3 eV can differ, since a flatter band nearby can outweigh that state.", "The rest of the states lies in shells that aren't named, such as most elements' outer s, or in no orbital, as between the atoms. Most metals' empty p shells aren't projected on, so their neighbours' counts and shares take in part of that weight.", "The empty d shell of Ca is projected on for the shares, and not for the counts.", "The d shell of Ca is wide enough to take in part of the neighbours' states, so its weight in the filled states can be too high.", "These states are calculated without spin–orbit coupling, which would split Bi 6p.", "The remaining notes are on the crystal's structure and ground state.", "Without spin–orbit coupling, a wide gap in r²SCAN+rVV10 of an oxide of Bi is typically within about 10% of the measured edge of absorption.", "With spin–orbit coupling a gap in r²SCAN+rVV10 is usually too narrow, so it needn't be nearer the real one than the gap without."], "values": {"filled_shells": {"Bi 6s": {"electrons_per_atom": 1.7, "centre_eV": -7.84, "lower_mark_eV": -9.8, "upper_mark_eV": -0.8}, "Bi 6p": {"electrons_per_atom": 1.4, "centre_eV": -2.84, "lower_mark_eV": -6.0, "upper_mark_eV": -0.6}, "N 2p": {"electrons_per_atom": 1.8, "centre_eV": -8.47, "lower_mark_eV": -9.0, "upper_mark_eV": -7.4}, "O 2p": {"electrons_per_atom": 4.8, "centre_eV": -2.67, "lower_mark_eV": -8.4, "upper_mark_eV": -0.5}}, "shares_within_0.3_eV_of_the_valence_band_top_percent": {"O 2p": 80, "Bi 6s": 9, "Bi 6p": 6, "Ca 3d": 2, "the rest": 3}, "shares_within_0.3_eV_of_the_conduction_band_bottom_percent": {"O 2p": 46, "N 2p": 30, "Bi 6p": 12, "Bi 6s": 2, "Ca 3d": 2, "the rest": 9}, "shares_of_the_highest_filled_state_percent": {"O 2p": 81, "Bi 6s": 8, "Bi 6p": 6, "N 2p": 1, "Ca 3d": 1, "the rest": 3}, "shares_of_the_lowest_empty_state_percent": {"O 2p": 44, "N 2p": 30, "Bi 6p": 13, "Ca 3d": 2, "Bi 6s": 1, "the rest": 11}}, "structure": {"cell": {"a": 3.641, "b": 4.434, "c": 14.381}, "sites": [["Ca", "2a", 0, 0, 0], ["Bi", "2a", 0, 0, 0.3545], ["N", "2a", 0, 0, 0.6715], ["O", "2a", 0, 0, 0.5828], ["O", "2b", 0, 0.5, 0.4095], ["O", "2b", 0, 0.5, 0.9381], ["O", "4d", 0, 0.2426, 0.7134]], "relaxed_in": "r²SCAN+rVV10", "starting_structure": "a calculated one from the Alexandria database"}, "ground_state": {"method": "r²SCAN+rVV10", "program": "our DFT code", "energy_above_hull_meV_per_atom": 119, "magnetic_order": "none"}, "run_times": {"this_property": ["Our DFT code, r²SCAN+rVV10 single point with density of states, 2 runs (8 atoms, 7×7×7 k-mesh, 16×16×16 k-mesh for the density of states): 29 to 33 s each on 16 vCPUs (AMD EPYC).", "Of these, the runs added for the analysis of the shells (methods run: r²SCAN+rVV10) used 8.8 vCPU-minutes.", "Of these, the runs added for the analysis of the band edges (methods run: r²SCAN+rVV10) used 7.7 vCPU-minutes.", "A calculation may also rest on runs that weren't added for it."]}}